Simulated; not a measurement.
{"formula": "Pd3Pt5", "space_group": "P4/mmm", "property": "Bader charges", "method": {"name": "r²SCAN, with Bader's analysis of the density", "program": "our DFT code", "known_error": "In our tests on over 100 crystals, our DFT code's and VASP's mean charges of an element differed by 0.01 e in the median, and by about 0.3 e at most, in perchlorates, where our DFT code's match a calculation with all the electrons."}, "notes": ["Sites are numbered by element in the order of the structure's list, and are given only where an element's atoms differ by 0.05 e or more.", "A Bader charge is not an oxidation state: in a salt it's usually smaller, and in an alloy it also counts how the atoms share the space.", "Our own script averages the atoms' charges, and gives any maximum of the density on a bond between two like atoms of a non-metal or metalloid to those atoms.", "Electrons between the atoms, as in an electride, count as an atom's unless the density has a maximum there.", "The values leave out spin–orbit coupling."], "caution": "The crystal's structure or ground state is in some doubt; see the notes after the results.", "structure": {"cell": {"a": 2.771, "c": 15.78}, "sites": [["Pd", "1a", 0, 0, 0], ["Pd", "2h", 0.5, 0.5, 0.3753], ["Pt", "1b", 0, 0, 0.5], ["Pt", "2g", 0, 0, 0.2506], ["Pt", "2h", 0.5, 0.5, 0.1249]], "relaxed_in": "r²SCAN", "starting_structure": "a calculated one from the Alexandria database"}, "values": {"mean_charges_e": {"Pd": 0.14, "Pt": -0.08}, "charges_of_unlike_sites_e": {"Pt1": -0.14, "Pt2": -0.06, "Pt3": -0.07}, "mean_basin_volumes_Å3": {"Pd": 13.9, "Pt": 15.9}}, "ground_state": {"method": "r²SCAN", "program": "our DFT code", "energy_above_hull_meV_per_atom": 13, "magnetic_order": "ferromagnetic", "kind_of_order_is_decided_in_this_method": false}, "notes_on_the_results": {"notes": ["The remaining notes are on the crystal's structure and ground state.", "The crystal lies 13 meV per atom above another structure of this formula, one from Alexandria in space group R-3m.", "The magnetic order is undecided, since the lowest states are too close to rank with confidence. DFT often gives a metal weak moments that the real one lacks, so this one's may not be real.", "The ground state leaves out spin–orbit coupling, which is strong on Pt, and can change or remove the moments, and with them the order and any gap."]}, "run_times": {"this_property": ["Our DFT code, r²SCAN single point with Bader charges (8 atoms, 784 k-points, spin-polarised): 83 s on 4 vCPUs (AMD EPYC)."]}}